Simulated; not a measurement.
{"formula": "Ba8PdAs2", "space_group": "C2/m", "property": "plasma frequency and Fermi velocity", "method": {"name": "r²SCAN", "program": "The DFT code and BoltzTraP2 26.3.1", "known_error": "In our tests on 28 metals, its plasma frequencies missed the measured ones by 13% in the median and were mostly too high, most of all in the magnets Fe and FeSn, at 1.7 and 2.6 times the measured."}, "notes": ["BoltzTraP2 interpolated the bands from 320 irreducible k-points. The sums over the Fermi surface are at 300 K, without spin–orbit coupling. The plasma frequency is Drude's, unscreened. All electrons are taken to have one mean free path λ, which isn't calculated. Correlations that make electrons heavier are left out.", "These are the figures of the magnetic order that is given, and can change much with that order.", "The remaining notes are on the crystal's structure and ground state.", "r²SCAN can give a metal moments that are too large, or that the real one lacks, and can choose the wrong order."], "structure": {"cell": {"a": 13.959, "b": 9.974, "c": 8.136, "beta": 107.74}, "sites": [["Ba", "4i", 0.1346, 0, 0.7447], ["Ba", "4i", 0.4346, 0, 0.2611], ["Ba", "8j", 0.1519, 0.2105, 0.2459], ["Pd", "2a", 0, 0, 0], ["As", "4i", 0.3045, 0, 0.5314]], "relaxed_in": "r²SCAN", "starting_structure": "a calculated one from the Alexandria database"}, "values": {"plasma_frequency_eV": 1.32, "rms_fermi_velocity_1e5_m_per_s": 2.15, "resistivity_times_mean_free_path_1e-16_ohm_m2": 65.1, "lowest_plasma_frequency_eV": 0.94, "highest_plasma_frequency_eV": 1.57, "resistivity_times_mean_free_path_along_best_axis_1e-16_ohm_m2": 49.1, "resistivity_times_mean_free_path_along_worst_axis_1e-16_ohm_m2": 111, "spin_polarisation_of_current_percent": 27}, "ground_state": {"method": "r²SCAN", "program": "dft", "energy_above_hull_meV_per_atom": 70, "magnetic_order": "ferromagnetic", "kind_of_order_is_decided_in_this_method": false}, "notes_on_the_results": {"notes": ["The plasma frequency is 1.57 eV at 2° from a, 1.38 along b and 0.94 at 2° from the normal to the ab plane, with a root mean square of 1.32.", "The resistivity times λ is 49.1 × 10⁻¹⁶ Ω m² at 4° from a, 59.8 along b and 111 at 4° from the normal to the ab plane, with a harmonic mean of 65.1.", "The mean plasma frequency is 1.05 eV for the majority spin and 0.80 eV for the minority spin, which add in squares. In these sums the two spins have 0.41 and 0.30 states per eV and atom, with root-mean-square velocities of 2.26 and 1.99 × 10⁵ m/s. With one relaxation time, the current's spin polarisation is 27%, in favour of the majority spin."]}, "run_times": {"this_property": ["r²SCAN single point with band energies, 5 runs (11 atoms, 175 k-points, spin-polarised): from 81 s (bands at 46 k-points) to 2.3 min (bands at 320 k-points) on 16 vCPUs, summing to 9.0 min.", "BoltzTraP2, band interpolation and Boltzmann transport, 3 runs (11 atoms, 13 bands): from 3 s (46 irreducible k-points) to 4 s (320 irreducible k-points) on 4 vCPUs (AMD EPYC), summing to 10 s.", "Together these used 2.4 vCPU-hours."]}}